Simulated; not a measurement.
{"formula": "AgHgCdCl5", "space_group": "C2/c", "property": "orbital make-up of the electronic states", "method": {"name": "r²SCAN+rVV10, with Löwdin's projections of the states", "program": "our DFT code", "known_error": "In our tests on 61 crystals, our DFT code and VASP agreed within 0.05 eV on a centre and 1 point on a share nine times in ten, but another choice of orbitals often changes a share by 10 to 60% of itself, and typically moves a centre by 0.1 eV, or by 0.3 for an early metal's d and 0.7 for a metal's p."}, "notes": ["Our DFT code projects the states on free atoms' orbitals, made orthogonal by Löwdin's method, and our own script averages over energy, so counts and shares are approximate.", "A shell's centre is the mean energy of the middle 80% of its filled states, over all its element's atoms, and its marks are the means around their 10% and 90% points. Its count includes its share of the bonds, so a formally empty shell has one too.", "In our tests against measurement (in arXiv:1505.05245 and arXiv:2007.11150), r²SCAN put the d states of Zn and Cd 1.6 to 3.2 eV too high.", "The shares of the highest filled and the lowest empty state are means over any states that are degenerate with them. Those within 0.3 eV can differ, since a flatter band nearby can outweigh that state.", "These states are calculated without spin–orbit coupling, which would split Hg 5d.", "The remaining notes are on the crystal's structure and ground state.", "r²SCAN+rVV10 puts Cu's and Ag's filled d levels too high, so such a compound's gap is typically 1 to 2 eV too narrow, and can close."], "caution": "Some of these results are doubtful; see the notes after them.", "values": {"filled_shells": {"Ag 4d": {"electrons_per_atom": 9.9, "centre_eV": -1.68, "lower_mark_eV": -3.3, "upper_mark_eV": -0.4}, "Hg 5d": {"electrons_per_atom": 9.9, "centre_eV": -5.92, "lower_mark_eV": -6.6, "upper_mark_eV": -4.2}, "Cd 4d": {"electrons_per_atom": 10.0, "centre_eV": -7.36, "lower_mark_eV": -7.6, "upper_mark_eV": -6.7}, "Cl 3p": {"electrons_per_atom": 5.6, "centre_eV": -2.32, "lower_mark_eV": -4.7, "upper_mark_eV": -0.8}}, "shares_within_0.3_eV_of_the_valence_band_top_percent": {"Cl 3p": 52, "Ag 4d": 43, "Cd 4d": 1, "Hg 5d": 1, "the rest": 3}, "shares_within_0.3_eV_of_the_conduction_band_bottom_percent": {"Cl 3p": 22, "Ag 4d": 3, "Hg 5d": 2, "the rest": 74}, "shares_of_the_highest_filled_state_percent": {"Cl 3p": 59, "Ag 4d": 37, "Cd 4d": 3, "the rest": 2}, "shares_of_the_lowest_empty_state_percent": {"Cl 3p": 18, "Ag 4d": 3, "Hg 5d": 2, "the rest": 77}}, "structure": {"cell": {"a": 10.068, "b": 9.818, "c": 9.911, "beta": 116.36}, "sites": [["Ag", "4e", 0, 0.0314, 0.25], ["Hg", "4e", 0, 0.4388, 0.25], ["Cd", "4c", 0.25, 0.25, 0], ["Cl", "4e", 0, 0.7805, 0.25], ["Cl", "8f", 0.111, 0.2224, 0.1576], ["Cl", "8f", 0.2035, 0.4809, 0.4925]], "relaxed_in": "r²SCAN+rVV10", "starting_structure": "a calculated one from the Alexandria database"}, "ground_state": {"method": "r²SCAN+rVV10", "program": "our DFT code", "energy_above_hull_meV_per_atom": 79, "magnetic_order": "none"}, "notes_on_the_results": {"notes": ["Energies are from the valence-band top, and states are counted down to −12 eV, or −17 for Hg 5d, Cd 4d and Cl 3p. A shell may have gaps between its marks, so its centre is a mean and needn't be a level. Weight in a distant band can pull a mark far out, and the centre too.", "The rest of the states lies in shells that aren't named, such as most elements' outer s, or in no orbital, as between the atoms. At the conduction-band bottom it is so large that the named shells are a poor description. Most metals' empty p shells aren't projected on, so their neighbours' counts and shares take in part of that weight."]}, "run_times": {"this_property": ["Our DFT code, r²SCAN+rVV10 single point with density of states (16 atoms, 48 k-points, 567-point k-mesh for the density of states): 98 s on 16 vCPUs (Intel Xeon)."]}}